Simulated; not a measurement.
{"material": "amorphous Si₆₂Y₃₈ oxynitride with 37% N", "family": "silicate glasses and oxynitrides", "design": {"base": "Si", "second": "Y", "second_percent": 38, "third": null, "third_percent": 0, "fourth": null, "fourth_percent": 0, "nitrogen": 37}, "nominal_atomic_percent": {"N": 22.36, "O": 38.07, "Si": 24.53, "Y": 15.04}, "method": "One cell of this glass, which learned potentials quenched from the melt and DFT then relaxed. One cell's values scatter about the glass's. Springs kept the hot anions from pairing. So fast a quench leaves more disorder than a real glass has, and the composition may really crystallise or unmix. VASP then calculated the cells in r²SCAN+rVV10 at one k-point, without spin. A cell counts as relaxed if no force is over 0.15 eV/Å. A learned potential proposes how the ions follow a strain or a field, and directions in which it slides are pinned. That can leave one cell's modulus a fifth too high. The moduli are Voigt's averages, an upper bound. Neighbours are counted within 1.32 times the cation's usual distance to its three nearest anions, and their means are over the cations. The mean bond length averages each kind of bond's median. The formation energy is from the elements' crystals and molecules, whose runs had their own cutoff and k-meshes, with no correction. The electrons' responses are plain r²SCAN's. The spectrum is of independent electrons on a finer mesh, with the empty bands raised by HSE06's shift. Tauc's line is fitted where α is 30,000 to 200,000 per cm, and no gap is given where it ends well below the cells' lowest transitions. The index is at 633 nm, from ε∞ in a finite field, with that spectrum's dispersion.", "check_against_measurements": {"summary": "Against measurements on dense films and bulk glasses of oxides and oxynitrides, this method's mean error, and its root-mean-square error in a change, were: density 1% low and 5% (45 cases); Young's modulus 18% low and 21% (29 cases); index 1% high and 3% (34 cases); dielectric constant κ 3% low and 37% (76 cases); Tauc gap 13% low and 23% (31 cases, and 1 with no value). Over amorphous materials of all sorts, they were 1% high and 2% for 50 bond lengths, and 1% high and 13% for 53 coordination numbers. No formation energy or thermal conductivity was compared.", "properties": {"density": {"bar": "met", "least_change_taken_as_resolved": "12%"}, "Young's modulus": {"bar": "missed, with an error in a change of 21% (23% among films), against a bar of 11% and 64% for predicting no change", "least_change_taken_as_resolved": "26%"}, "refractive index": {"bar": "missed, with an error in a change of 4.1% among films, against a bar of 3.5% and 19% for predicting no change", "least_change_taken_as_resolved": "7%"}, "dielectric constant κ": {"bar": "missed, with an error in a change of 37% (45% among films), against a bar of 15% and 90% for predicting no change", "least_change_taken_as_resolved": "45%"}, "Tauc gap": {"bar": "missed, with an error in a change of 23%, against a bar of 9% and 39% for predicting no change", "least_change_taken_as_resolved": "26%"}, "mean bond length": {"bar": "missed, with an error in a change of 2.7% among films, against a bar of 2% and 22% for predicting no change", "least_change_taken_as_resolved": "4%"}, "mean coordination number": {"bar": "missed, with an error in a change of 13% (15% among films), against a bar of 10% and 69% for predicting no change", "least_change_taken_as_resolved": "17%"}}}, "atoms_in_the_cell": {"N": 23, "O": 38, "Si": 25, "Y": 15}, "density_g_per_cm3": 3.85, "youngs_modulus_gpa": 135.982, "mean_coordination": 5.0, "mean_bond_length_angstrom": 2.0, "formation_energy_ev_per_atom": -2.575, "static_dielectric_constant": 11.533, "refractive_index": 1.904, "tauc_gap_ev": 4.768, "bulk_modulus_gpa": 104.4, "shear_modulus_gpa": 52.997, "electronic_dielectric_constant": 3.532, "hse06_gap_between_levels_at_gamma_ev": 4.286, "failures": [], "structure_from_the_learned_potential": {"cubic_cell_side_angstrom": 10.868, "positions_angstrom": {"N": [[1.836, 8.735, 7.791], [5.416, 5.172, 0.574], [4.002, 3.113, 1.987], [5.962, 7.097, 4.866], [3.831, 5.762, 6.196], [1.78, 1.927, 0.732], [4.762, 4.781, 3.687], [2.824, 5.211, 10.13], [4.362, 2.769, 10.222], [6.356, 4.589, 5.925], [6.849, 3.864, 2.712], [9.488, 2.322, 2.412], [1.525, 10.287, 10.301], [7.988, 2.413, 0.395], [6.929, 8.468, 2.69], [6.763, 9.336, 8.5], [8.885, 4.984, 1.147], [2.815, 0.362, 6.57], [3.455, 7.126, 3.589], [8.359, 5.911, 4.495], [10.006, 1.065, 10.477], [6.885, 9.838, 5.166], [2.177, 9.034, 5.021]], "O": [[9.344, 10.585, 4.18], [9.735, 3.935, 5.938], [2.151, 3.289, 4.016], [10.741, 10.858, 1.595], [7.79, 6.488, 7.153], [10.406, 8.97, 9.164], [7.336, 4.28, 8.685], [2.146, 7.641, 0.358], [7.184, 2.345, 4.96], [4.834, 5.144, 8.574], [1.792, 5.369, 1.86], [5.675, 0.717, 7.267], [0.49, 1.122, 5.27], [2.601, 9.568, 2.428], [0.384, 0.152, 7.811], [8.714, 8.224, 0.808], [7.62, 1.268, 9.156], [9.361, 2.527, 8.181], [0.226, 6.165, 0.036], [4.251, 0.622, 0.964], [4.406, 9.276, 6.9], [0.988, 5.926, 8.038], [10.217, 3.72, 10.102], [4.728, 9.473, 3.954], [1.57, 2.451, 7.478], [4.53, 8.013, 9.599], [4.812, 2.475, 4.431], [9.29, 9.121, 6.484], [6.259, 9.187, 0.228], [0.16, 8.134, 2.802], [10.807, 6.367, 5.555], [4.517, 10.736, 9.279], [4.752, 3.072, 7.104], [6.931, 6.864, 9.661], [8.515, 0.672, 6.427], [7.95, 10.8, 1.309], [10.645, 4.762, 3.611], [9.26, 5.954, 9.203]], "Si": [[9.822, 5.229, 4.918], [4.885, 4.674, 6.947], [0.739, 0.701, 0.247], [3.243, 8.777, 3.703], [3.494, 2.077, 0.725], [6.207, 3.577, 4.405], [7.162, 6.106, 5.641], [5.377, 10.122, 7.987], [9.012, 2.335, 9.783], [1.275, 1.05, 6.67], [6.136, 8.266, 9.653], [6.224, 8.675, 4.176], [4.427, 6.255, 4.641], [9.185, 1.081, 1.194], [7.531, 9.175, 1.342], [4.413, 4.57, 10.19], [8.48, 10.141, 5.494], [5.263, 4.332, 1.965], [0.956, 9.778, 8.783], [3.67, 3.381, 3.625], [1.914, 6.023, 0.379], [8.285, 3.476, 1.702], [2.754, 9.517, 6.553], [7.676, 5.824, 8.676], [9.789, 5.213, 10.633]], "Y": [[1.262, 6.568, 3.739], [3.032, 6.678, 8.311], [8.86, 10.486, 8.356], [3.542, 9.435, 0.27], [9.383, 1.974, 4.716], [7.641, 6.365, 2.401], [0.575, 10.081, 3.699], [5.13, 0.422, 5.219], [0.12, 3.988, 7.867], [0.037, 8.496, 0.664], [6.15, 1.039, 10.756], [7.223, 2.56, 7.281], [3.622, 1.756, 8.282], [10.489, 7.444, 7.427], [0.842, 3.438, 2.252]]}}, "structure_relaxed_by_dft": {"cubic_cell_side_angstrom": 10.855, "positions_angstrom": {"N": [[1.843, 8.723, 7.791], [5.446, 5.17, 0.578], [3.979, 3.125, 1.982], [5.948, 7.089, 4.87], [3.821, 5.746, 6.184], [1.783, 1.942, 0.71], [4.749, 4.772, 3.681], [2.847, 5.206, 10.127], [4.385, 2.773, 10.215], [6.352, 4.576, 5.913], [6.839, 3.85, 2.714], [9.472, 2.319, 2.404], [1.538, 10.283, 10.287], [7.977, 2.404, 0.388], [6.924, 8.462, 2.701], [6.763, 9.332, 8.501], [8.875, 4.979, 1.148], [2.81, 0.358, 6.567], [3.46, 7.126, 3.573], [8.342, 5.922, 4.473], [9.997, 1.057, 10.459], [6.876, 9.821, 5.179], [2.172, 9.021, 5.019]], "O": [[9.318, 10.565, 4.151], [9.66, 3.913, 5.923], [2.111, 3.311, 3.998], [10.745, 10.854, 1.598], [7.783, 6.475, 7.145], [10.394, 8.967, 9.168], [7.342, 4.265, 8.695], [2.145, 7.641, 0.341], [7.126, 2.3, 4.943], [4.851, 5.148, 8.561], [1.79, 5.383, 1.864], [5.667, 0.717, 7.265], [0.476, 1.113, 5.265], [2.583, 9.567, 2.426], [0.386, 0.155, 7.805], [8.708, 8.203, 0.815], [7.614, 1.276, 9.13], [9.363, 2.516, 8.163], [0.236, 6.153, 0.03], [4.247, 0.627, 0.96], [4.408, 9.254, 6.892], [0.998, 5.924, 8.049], [10.203, 3.714, 10.088], [4.722, 9.475, 3.956], [1.568, 2.459, 7.464], [4.536, 8.002, 9.596], [4.761, 2.482, 4.437], [9.308, 9.105, 6.462], [6.261, 9.182, 0.238], [0.158, 8.108, 2.815], [10.786, 6.32, 5.583], [4.502, 10.717, 9.264], [4.745, 3.066, 7.108], [6.936, 6.856, 9.666], [8.514, 0.667, 6.412], [7.946, 10.786, 1.316], [10.619, 4.748, 3.608], [9.257, 5.956, 9.191]], "Si": [[9.787, 5.213, 4.91], [4.88, 4.664, 6.939], [0.746, 0.706, 0.237], [3.238, 8.776, 3.7], [3.496, 2.087, 0.717], [6.171, 3.57, 4.399], [7.151, 6.098, 5.63], [5.376, 10.104, 7.975], [8.999, 2.335, 9.767], [1.276, 1.049, 6.662], [6.141, 8.261, 9.648], [6.211, 8.667, 4.186], [4.416, 6.253, 4.634], [9.183, 1.081, 1.186], [7.53, 9.166, 1.352], [4.436, 4.571, 10.18], [8.477, 10.118, 5.48], [5.258, 4.321, 1.962], [0.964, 9.768, 8.778], [3.637, 3.391, 3.616], [1.921, 6.022, 0.372], [8.271, 3.464, 1.696], [2.757, 9.502, 6.545], [7.671, 5.814, 8.673], [9.781, 5.209, 10.62]], "Y": [[1.258, 6.544, 3.757], [3.034, 6.673, 8.301], [8.863, 10.487, 8.34], [3.545, 9.422, 0.273], [9.358, 1.963, 4.696], [7.596, 6.353, 2.376], [0.569, 10.066, 3.707], [5.159, 0.45, 5.211], [0.111, 3.991, 7.826], [0.047, 8.493, 0.678], [6.151, 0.997, 10.725], [7.228, 2.557, 7.265], [3.617, 1.758, 8.285], [10.463, 7.429, 7.447], [0.821, 3.456, 2.211]]}}, "run_times": ["melt and quench on the learned potential PET-MAD-S 1.6 (with VASP's single points, to correct its pressure), 6 runs (96 to 104 atoms): 4,412 to 11,951 s each on 4 vCPUs (AMD EPYC).", "r²SCAN+rVV10 relaxation in VASP, 6 runs (96 to 104 atoms): 299 to 509 s each on 16 vCPUs (AMD EPYC).", "r²SCAN response to a field in VASP, 4 runs (96 to 104 atoms): 682 to 3,179 s each on 16 vCPUs (AMD EPYC, Intel Xeon).", "r²SCAN+rVV10 force constants in VASP, 4 runs (96 to 104 atoms): 408 to 770 s each on 16 vCPUs (AMD EPYC, Intel Xeon).", "r²SCAN+rVV10 elastic constants in VASP, 6 runs (96 to 104 atoms): 674 to 1,360 s each on 16 vCPUs (AMD EPYC).", "HSE06 levels in VASP, 4 runs (96 to 104 atoms): 152 to 299 s each on 16 vCPUs (AMD EPYC).", "r²SCAN optical spectrum in VASP, 4 runs (96 to 104 atoms): 585 to 991 s each on 16 vCPUs (AMD EPYC)."]}